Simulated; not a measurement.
{"formula": "Sc3Co2Ge3", "space_group": "Cmcm", "property": "magnetic ordering temperature, exchange couplings and magnons", "method": {"name": "r²SCAN linear response, with a classical Monte Carlo", "program": "The DFT code and UppASD 6.0.2"}, "notes": ["The spins are turned slightly, with all the electrons free to relax, and the energy is mapped on E = −Σ J e·e over pairs of unit vectors, so a positive J favours parallel spins.", "The Curie–Weiss temperature is much rougher than an ordering temperature, and can have the wrong sign where couplings compete.", "A coupling's neighbours are the number of such pairs that an atom of its first site has, on average.", "An element's sites are numbered as they come in the structure.", "The remaining notes are on the crystal's structure and ground state.", "r²SCAN puts the magnetic metals Cr, Fe and Co too low in energy beside many of their compounds, so one that has been made can seem unstable, most of all where that element is among its competing phases.", "r²SCAN can give a metal moments that are too large, or that the real one lacks, and can choose the wrong order."], "caution": "Some of these results are doubtful; see the notes after them.", "structure": {"cell": {"a": 4.029, "b": 9.962, "c": 13.129}, "sites": [["Sc", "4c", 0, 0.1429, 0.25], ["Sc", "8f", 0, 0.4179, 0.1108], ["Co", "8f", 0, 0.2873, 0.5874], ["Ge", "4c", 0, 0.8413, 0.25], ["Ge", "8f", 0, 0.116, 0.0429]], "relaxed_in": "r²SCAN", "starting_structure": "a measured one from the Crystallography Open Database"}, "values": {"neel_temperature_K": 152, "mean_field_temperature_K": 279, "curie_weiss_temperature_K": 258, "model_keeps_the_order": true, "magnon_bandwidth_meV": 298, "fastest_magnon_speed_km_per_s": null, "mean_spins_with_what_they_induce_μB": {"Co": 0.86}, "chief_couplings": [{"pair": "Co–Co", "distance_Å": 3.14, "neighbours": 2, "spins": "parallel", "J_meV": 21.5}, {"pair": "Co–Co", "distance_Å": 4.03, "neighbours": 2, "spins": "parallel", "J_meV": 4.4}, {"pair": "Co–Co", "distance_Å": 4.27, "neighbours": 1, "spins": "parallel", "J_meV": 18.8}, {"pair": "Co–Co", "distance_Å": 5.37, "neighbours": 4, "spins": "opposed", "J_meV": -1.5}, {"pair": "Co–Co", "distance_Å": 6.51, "neighbours": 2, "spins": "parallel", "J_meV": 1.3}, {"pair": "Co–Co", "distance_Å": 8.06, "neighbours": 2, "spins": "parallel", "J_meV": -2.0}]}, "ground_state": {"method": "r²SCAN", "program": "dft", "energy_above_hull_meV_per_atom": 12, "magnetic_order": "antiferromagnetic"}, "notes_on_the_results": {"notes": ["In this calculation it is a metal. The moment on Sc1 (0.11 μB) counts as induced, and not as a spin. Induced moments are by Hirshfeld's partitioning.", "All of one atom's couplings add up to: Co +72.2 meV. In such a sum each counts as positive where it favours this order. The model fades them out between 12 and 24 Å, and each sum is of the faded ones, though the chief couplings are given whole. In the model, parallel spins lie 2.7 meV per spin above this order, with the structure held.", "In the model this order is stable against every small turn, so no spiral, canting or other order lies lower.", "Moments this small change their size as they turn, which the model leaves out, so the temperatures may be wrong by a factor of two or more.", "The magnons are from linear spin-wave theory without anisotropy. The long waves' speed in the slowest direction couldn't be settled. The higher magnons would be broadened by the electrons' spin flips. The model holds these small moments at a fixed size, so its magnons may be far off.", "The response is on a k-mesh of 200 points, with a smearing of 0.1 eV.", "A metal's distant couplings converge slowly. In our test on 142 metals of up to 16 atoms, by the force theorem, a k-mesh 1.5 times as fine, with the couplings faded out by 36 Å, changed the mean-field temperature by a median 1%. It changed those stiffnesses and magnon speeds that we would give as values by a median 3%, and one in ten by over 14%, and it reversed the order's stability against small turns in 9 of the metals.", "With all its spins parallel, the crystal lies 6.5 meV per spin above this order in r²SCAN, which is far more than in the model. The long magnons' speed rests on that energy, so the model's, 14 km/s, isn't given as a value."]}, "run_times": {"this_property": ["r²SCAN single point (32 atoms, 36 k-points, spin-polarised, light settings): 16 s on 16 vCPUs (AMD EPYC).", "r²SCAN single point with exchange couplings (32 atoms, 200 k-points, spin-polarised): 19 min on 60 vCPUs (Intel Xeon).", "UppASD, classical Heisenberg Monte Carlo temperature scan with the model's ground state and spin waves (8 spins and 3,512 couplings per cell, supercells of some thousands of spins): 7.9 min on 2 vCPUs (AMD EPYC).", "Together these used 19 vCPU-hours."]}}